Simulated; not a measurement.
{"formula": "EuB6", "space_group": "Pm-3m", "property": "the elastic constants, and the bulk, shear and Young's moduli, in a hybrid", "method": {"name": "small strains in a hybrid, starting from the crystal as relaxed in PBE0", "program": "dft", "run_in": "PBE0", "as_run": ["The DFT code strained the relaxed crystal in PBE0. Its stresses aren't corrected for its coarse k-mesh, since r²SCAN may not hold this insulator's state."], "in_general": "The crystal is strained slightly along each independent direction, in the hybrid that relaxed it and its own magnetic order. Each cell's atoms are relaxed on a coarse k-mesh, and r²SCAN's change of stress on a fine one corrects for that, except in a magnetic or correlated insulator, or where a strain nearly closes r²SCAN's gap. The moduli are Hill's means at 0 K. The DFT code relaxes the crystal and each strained cell's atoms, and gives the stresses. Our own scripts combine them and fit the constants."}, "notes": ["The DFT code strained the relaxed crystal in PBE0. Its stresses aren't corrected for its coarse k-mesh, since r²SCAN may not hold this insulator's state."], "values": {"bulk_modulus_in_GPa": 155, "shear_modulus_in_GPa": 117, "Young's_modulus_in_GPa": 280}, "structure": {"cell": {"a": 4.167}, "sites": [["Eu", "1a", 0, 0, 0], ["B", "6f", 0.2032, 0.5, 0.5]], "relaxed_in": "PBE0", "starting_structure": "a measured one from the Crystallography Open Database"}, "notes_on_the_results": {"notes": ["Elastic constants in GPa (atoms relaxed under strains of about 1%): C₁₁ = 446, C₁₂ = 9.2, C₄₄ = 75.0.", "A polycrystal, by Hill's mean: bulk modulus 155 GPa, shear modulus 117 GPa, Young's modulus 280 GPa, Poisson's ratio 0.20."]}, "run_times": {"this_calculation": ["PBE0 relaxation in a fixed cell for the elastic constants, 3 runs (7 atoms, 256 k-points, spin-polarised): from 66 s (2 steps) to 2.8 min (5 steps) on 16 vCPUs, summing to 6.5 min."]}}